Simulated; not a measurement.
{"formula": "C16H15NO", "space_group": "P1", "property": "relaxed structure and formation energy", "method": {"name": "r²SCAN+rVV10", "program": "dft", "known_error": "On molecular and organic crystals with hydrogen in our tests, none with a Hubbard U, it put 14 formation energies 0.1 eV per atom below their measured enthalpies, and made volumes 5% too small, on average. Its competing phases and elements may have used any of our builds. Put on one zero, their energies agreed within 0.13 meV per atom in nine of ten, but about one magnetic run in fifty ended in another state."}, "notes": ["The hull is built from a list of measured and predicted phases of these elements, in the same method. Most of those were relaxed by a learned potential and then loosely by DFT, which in a few left the potential's cell as it was.", "The formation energy leaves out zero-point energy, which matters with so much hydrogen.", "The cohesive energy is relative to free atoms, and not to free molecules.", "An organic compound can lie far above the hull and still keep, since its bonds change only over high barriers.", "The groups are judged by their atoms' distances, and leave out bonds to metals.", "A label such as C1 counts that element's sites, in the structure's order.", "The formation energy is relative to graphite, H₂ molecules, O₂ molecules and N₂ molecules.", "Our list of phases has no other structure of this formula, so none was compared.", "In a crystal of molecules, the gap in r²SCAN+rVV10 was typically 35 to 45% narrower than by G₀W₀ in our tests."], "caution": "Some of these results are doubtful; see the notes after them.", "values": {"formation_energy_eV_per_atom": -0.089, "energy_above_hull_meV_per_atom": 152, "cohesive_energy_eV_per_atom": 5.12, "band_gap_eV": 3.84, "gap_is_direct": false, "least_direct_gap_eV": 3.9, "density_g_per_cm3": 1.34, "volume_Å3_per_atom": 8.94, "magnetic_order": "none", "covalent_groups_of_non_metals_per_formula_unit": {"C16H15NO": 1}, "dimensions_of_bonding": 0, "is_polar": true, "nearest_neighbours_Å": {"C–H": 1.08, "C–O": 1.23, "C–N": 1.36, "C–C": 1.39}, "neighbours": {"C1, C2, C5, C6, C7, C8, C9, C10, C11, C12, C18, C21, C22, C24, C26, C28, C30 and C32": "1 H at 1.08 to 1.09 Å and 2 C at 1.39 Å (C–C–C 119 to 121°)", "C3, C19, C20 and C29": "3 C at 1.39 to 1.51 Å", "C4 and C17": "2 C at 1.39 Å and 1 N at 1.42 Å", "C13 and C23": "3 H at 1.09 Å and 1 C at 1.51 Å", "C14 and C25": "1 H at 1.10 Å and 3 C at 1.50 to 1.53 Å", "C15 and C27": "1 O at 1.23 Å, 1 N at 1.36 to 1.37 Å and 1 C at 1.53 Å", "C16 and C31": "2 H at 1.09 to 1.10 Å (107° apart), 1 N at 1.48 Å and 1 C at 1.50 Å (N–C–C 110°)", "H1, H2, H3, H4, H5, H6, H7, H8, H9, H10, H11, H12, H13, H14, H15, H16, H17, H18, H19, H20, H21, H22, H23, H24, H25, H26, H27, H28, H29 and H30": "1 C at 1.08 to 1.10 Å", "O1 and O2": "1 C at 1.23 Å", "N1 and N2": "3 C at 1.36 to 1.48 Å"}, "lowest_mixture_of_other_formulas": [{"formula": "C", "share_of_atoms": 0.409}, {"formula": "CH4", "space_group": "I-43m", "share_of_atoms": 0.379, "formation_energy_eV_per_atom": -0.258, "structure_is_from": "the Materials Project"}, {"formula": "NH3·H2O", "space_group": "Pbca", "share_of_atoms": 0.212, "formation_energy_eV_per_atom": -0.675}], "energy_above_that_mixture_meV_per_atom": 152}, "structure": {"cell": {"a": 4.391, "b": 11.469, "c": 12.099, "alpha": 100.86, "beta": 94.56, "gamma": 97.52}, "sites": [["C", "1a", 0, 0, 0], ["C", "1a", 0.0132, 0.3144, 0.9514], ["C", "1a", 0.0258, 0.4962, 0.8786], ["C", "1a", 0.0645, 0.8063, 0.0394], ["C", "1a", 0.1829, 0.2675, 0.8659], ["C", "1a", 0.1942, 0.4491, 0.7925], ["C", "1a", 0.2223, 0.0548, 0.0893], ["C", "1a", 0.2725, 0.3344, 0.7862], ["C", "1a", 0.2887, 0.8607, 0.1288], ["C", "1a", 0.3067, 0.485, 0.4018], ["C", "1a", 0.3252, 0.3629, 0.3791], ["C", "1a", 0.3668, 0.9847, 0.1533], ["C", "1a", 0.3632, 0.9443, 0.7392], ["C", "1a", 0.3739, 0.8763, 0.62], ["C", "1a", 0.4302, 0.7474, 0.6182], ["C", "1a", 0.4595, 0.7433, 0.4153], ["C", "1a", 0.488, 0.5602, 0.4943], ["C", "1a", 0.5229, 0.3155, 0.4482], ["C", "1a", 0.5958, 0.9359, 0.5517], ["C", "1a", 0.6345, 0.8681, 0.4465], ["C", "1a", 0.6851, 0.5129, 0.5646], ["C", "1a", 0.7004, 0.3908, 0.5411], ["C", "1a", 0.699, 0.4199, 0.1431], ["C", "1a", 0.7608, 0.0509, 0.5875], ["C", "1a", 0.7513, 0.4864, 0.0478], ["C", "1a", 0.8332, 0.9153, 0.3767], ["C", "1a", 0.8883, 0.6178, 0.0932], ["C", "1a", 0.9204, 0.8759, 0.9746], ["C", "1a", 0.9335, 0.4288, 0.9581], ["C", "1a", 0.9601, 0.098, 0.5177], ["C", "1a", 0.9412, 0.6201, 0.892], ["C", "1a", 0.9944, 0.031, 0.4123], ["H", "1a", 0.0907, 0.1872, 0.5458], ["H", "1a", 0.0888, 0.6749, 0.847], ["H", "1a", 0.1511, 0.0671, 0.3582], ["H", "1a", 0.1492, 0.5222, 0.3491], ["H", "1a", 0.143, 0.8665, 0.5732], ["H", "1a", 0.182, 0.3046, 0.3075], ["H", "1a", 0.2502, 0.1794, 0.8632], ["H", "1a", 0.2038, 0.8936, 0.7834], ["H", "1a", 0.2695, 0.5031, 0.7323], ["H", "1a", 0.2847, 0.1517, 0.1089], ["H", "1a", 0.2184, 0.7448, 0.3842], ["H", "1a", 0.2857, 0.0302, 0.7365], ["H", "1a", 0.4107, 0.2991, 0.7208], ["H", "1a", 0.4032, 0.8054, 0.1771], ["H", "1a", 0.5456, 0.0263, 0.2215], ["H", "1a", 0.5418, 0.2207, 0.4302], ["H", "1a", 0.5607, 0.6892, 0.3478], ["H", "1a", 0.5905, 0.9607, 0.7878], ["H", "1a", 0.5244, 0.4913, 1.0043], ["H", "1a", 0.5621, 0.3319, 0.1106], ["H", "1a", 0.5766, 0.4701, 0.2061], ["H", "1a", 0.7364, 0.1041, 0.6696], ["H", "1a", 0.7018, 0.6166, 0.856], ["H", "1a", 0.7438, 0.8333, 0.9058], ["H", "1a", 0.8288, 0.5721, 0.6352], ["H", "1a", 0.8579, 0.3548, 0.5948], ["H", "1a", 0.8669, 0.861, 0.2961], ["H", "1a", 0.9178, 0.4073, 0.1855], ["H", "1a", 0.8837, 0.0537, 0.9503], ["H", "1a", 0.9441, 0.262, 1.0134], ["O", "1a", 0.4272, 0.7035, 0.7034], ["O", "1a", 0.9006, 0.6643, 0.1938], ["N", "1a", 0.4723, 0.6851, 0.5142], ["N", "1a", 0.9819, 0.6794, 0.0126]], "relaxed_in": "r²SCAN+rVV10", "before_relaxation": {"source": "a measured one from the Crystallography Open Database", "space_group": "P1", "cell": {"a": 4.676, "b": 11.637, "c": 12.148, "alpha": 101.7, "beta": 94.48, "gamma": 97.98}, "sites": [["C", "1a", 0, 0, 0], ["C", "1a", 0.0024, 0.3208, 0.9359], ["C", "1a", 0.0269, 0.5003, 0.8681], ["C", "1a", 0.0581, 0.8089, 0.0322], ["C", "1a", 0.1602, 0.2755, 0.8502], ["C", "1a", 0.1887, 0.4554, 0.7838], ["C", "1a", 0.2182, 0.0526, 0.0853], ["C", "1a", 0.254, 0.3419, 0.7751], ["C", "1a", 0.282, 0.8603, 0.1168], ["C", "1a", 0.2993, 0.4883, 0.3946], ["C", "1a", 0.3181, 0.3674, 0.3718], ["C", "1a", 0.3593, 0.9826, 0.1437], ["C", "1a", 0.3757, 0.9455, 0.7322], ["C", "1a", 0.3795, 0.8791, 0.61], ["C", "1a", 0.4225, 0.7501, 0.6063], ["C", "1a", 0.4682, 0.7458, 0.4053], ["C", "1a", 0.4801, 0.5632, 0.4822], ["C", "1a", 0.5096, 0.3219, 0.4363], ["C", "1a", 0.5937, 0.9363, 0.5444], ["C", "1a", 0.638, 0.8704, 0.4399], ["C", "1a", 0.6737, 0.5186, 0.5489], ["C", "1a", 0.6838, 0.3987, 0.5249], ["C", "1a", 0.7013, 0.424, 0.1271], ["C", "1a", 0.748, 0.0505, 0.5802], ["C", "1a", 0.7538, 0.4902, 0.0334], ["C", "1a", 0.8241, 0.916, 0.3729], ["C", "1a", 0.8769, 0.6201, 0.0799], ["C", "1a", 0.9162, 0.878, 0.9753], ["C", "1a", 0.9294, 0.4338, 0.945], ["C", "1a", 0.9398, 0.0961, 0.5121], ["C", "1a", 0.9461, 0.623, 0.8819], ["C", "1a", 0.979, 0.0303, 0.4097], ["H", "1a", 0.0428, 0.1726, 0.5368], ["H", "1a", 0.0718, 0.6702, 0.8422], ["H", "1a", 0.1082, 0.0615, 0.3648], ["H", "1a", 0.1662, 0.5177, 0.3511], ["H", "1a", 0.1864, 0.876, 0.5708], ["H", "1a", 0.1986, 0.3165, 0.3117], ["H", "1a", 0.2033, 0.1989, 0.8435], ["H", "1a", 0.2233, 0.9053, 0.7657], ["H", "1a", 0.2531, 0.5011, 0.7335], ["H", "1a", 0.2705, 0.1348, 0.1036], ["H", "1a", 0.2699, 0.7489, 0.3775], ["H", "1a", 0.3422, 0.0252, 0.733], ["H", "1a", 0.3616, 0.3107, 0.7183], ["H", "1a", 0.3791, 0.8131, 0.1552], ["H", "1a", 0.5071, 0.0179, 0.2013], ["H", "1a", 0.5212, 0.2411, 0.4205], ["H", "1a", 0.555, 0.6995, 0.3449], ["H", "1a", 0.5592, 0.9477, 0.7746], ["H", "1a", 0.5619, 0.489, 0.994], ["H", "1a", 0.5874, 0.3474, 0.0959], ["H", "1a", 0.599, 0.4686, 0.1821], ["H", "1a", 0.7229, 0.0966, 0.6498], ["H", "1a", 0.7473, 0.6175, 0.8492], ["H", "1a", 0.763, 0.843, 0.9199], ["H", "1a", 0.7946, 0.5691, 0.6088], ["H", "1a", 0.8121, 0.3686, 0.5699], ["H", "1a", 0.8474, 0.8708, 0.3027], ["H", "1a", 0.8842, 0.4142, 0.1627], ["H", "1a", 0.9088, 0.0465, 0.9589], ["H", "1a", 0.945, 0.2755, 0.9875], ["O", "1a", 0.4108, 0.7057, 0.6895], ["O", "1a", 0.885, 0.6674, 0.1809], ["N", "1a", 0.4688, 0.6883, 0.5037], ["N", "1a", 0.9755, 0.6813, 0.0029]]}}, "measured": ["Measured at an unlisted temperature: a = 4.676 Å, b = 11.637 Å, c = 12.148 Å, α = 101.70°, β = 94.48° and γ = 97.98° (Hu et al., ACS Catalysis, 2016; COD 4513955). The relaxed volume is 7.4% smaller. In the measured cell, the relaxed fractional coordinates put every atom but H within 0.14 Å of its measured place, and every H within 0.33 Å. A measured place of H is often rough, above all where it was found with X-rays, which hardly see H and put it too near the atom that it is bonded to."], "notes_on_the_results": {"notes": ["DFT reaches this structure both by itself and after a learned potential has taken the relaxation's first steps. No distortion of lower symmetry was looked for, except any that an order of spins or orbitals brings, so the crystal may be unstable against one.", "Its volume ends 7% smaller and its cell's a ends 6% shorter than in the measured structure from which it began. The calculation leaves out thermal and zero-point expansion.", "The strongest bonds, judged by their lengths, form separate C₁₆H₁₅ON groups, and the shortest contact between those is H–H at 2.10 Å. Between atoms other than H it is C–O at 3.35 Å.", "No moments survive from a start with parallel spins.", "The band gap is indirect, from the zone-boundary point k = (0.5, 0, −0.5) to the zone-boundary point k = (0, 0, 0.5). The least direct gap lies at the zone-boundary point k = (0, 0, 0.5). Here k is in the reciprocal axes of the conventional cell."]}, "run_times": {"relaxation_and_ground_state": ["The learned potential PET-MAD, first guess at the structure, which DFT may not use (66 atoms): 2.2 min on 4 vCPUs (AMD EPYC).", "r²SCAN+rVV10 single point, 2 runs (66 atoms, 16 k-points, spin-polarised): 25 to 28 s each on 16 vCPUs.", "r²SCAN+rVV10 relaxation, 5 runs (66 atoms): from 18 s (20 k-points, 2 steps) to 56 s (16 k-points, 11 steps) on 16 vCPUs, summing to 2.8 min.", "r²SCAN+rVV10 single point with band energies, 2 runs (66 atoms, 20 k-points): 39 s (bands at 45 k-points) and 64 s (bands at 105 k-points) on 16 vCPUs.", "Together these used 96 vCPU-minutes."]}}